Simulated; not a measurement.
{"formula": "CaAg2P4O12", "space_group": "P4/nbm", "property": "band gap under pressure", "method": {"name": "r²SCAN, from cells of slightly less and more volume with the shape and atoms relaxed, at 0 K", "program": "dft", "known_error": "In our tests of r²SCAN on nine mostly stiff crystals without moments, the gap's dE/d ln V was on average 1.0 eV from the measured one and its dE/dP 7 meV per GPa, though a soft crystal's error per GPa can be many times that."}, "notes": ["The remaining notes are on the crystal's structure and ground state.", "r²SCAN puts Cu's and Ag's filled d levels too high, so such a compound's gap is typically 0.8 to 1.5 eV too narrow, and can close."], "caution": "Some of these results are doubtful; see the notes after them.", "structure": {"origin_choice": 2, "cell": {"a": 9.749, "c": 5.082}, "sites": [["Ag", "4e", 0, 0, 0], ["Ca", "2a", 0.25, 0.25, 0], ["P", "8l", 0.532, 0.25, 0.5], ["O", "8m", 0.1362, 0.8638, 0.3855], ["O", "16n", 0.0443, 0.1956, 0.2691]], "relaxed_in": "r²SCAN", "starting_structure": "a guess, made by putting other elements into another crystal's structure, and relaxing or resizing it with learned potentials"}, "values": {"gap_slope_with_pressure_meV_per_GPa": -7.7, "gap_slope_with_log_volume_eV": 0.64, "least_direct_gap_slope_with_log_volume_eV": 0.78, "hydrostatic_bulk_modulus_GPa": 83.2}, "ground_state": {"method": "r²SCAN", "program": "dft", "energy_above_hull_meV_per_atom": 7, "band_gap_eV": 3.2, "magnetic_order": "none"}, "notes_on_the_results": {"notes": ["With 2% less and more volume (steps of 0.02 in ln V), and the shape and atoms relaxed, the pressure changes by +1.76 and −1.57 GPa, which is a bulk modulus of 83.2 GPa. Each 1% of volume changes a by 0.32% and c by 0.36%.", "The r²SCAN gap changes by −13 meV when squeezed and by +13 meV when stretched, so dE/d ln V is 0.64 eV and dE/dP is −7.7 meV per GPa.", "The least direct gap changes by −16 meV when squeezed and by +15 meV when stretched, so its dE/d ln V is 0.78 eV and its dE/dP is −9.4 meV per GPa.", "A slope of under 1 eV in the volume is within the method's error, so even its sign is unsure."]}, "run_times": {"this_property": ["r²SCAN relaxation in a fixed cell, 5 runs (38 atoms, 80 k-points): from 16 s (2 steps) to 69 s (6 steps) on 16 vCPUs, summing to 2.6 min.", "r²SCAN single point with band energies, 3 runs (38 atoms, 24 k-points, bands at 41 k-points): 22 to 30 s each on 16 vCPUs (Intel Xeon), summing to 75 s.", "Together these used 62 vCPU-minutes."]}}